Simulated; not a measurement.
{"formula": "Co4Ga", "space_group": "I4/m", "property": "electric field gradients and quadrupole couplings", "method": {"name": "r²SCAN", "program": "dft", "known_error": "In our tests on 74 crystals, none a known magnet or with a U, 83 quadrupole couplings lay typically 10% from the measured ones, but small ones can be far off, and in four salts with nearly degenerate d orbitals Fe's Mössbauer splittings were mostly 1.6 to 3 times too large."}, "notes": ["The gradients are for atoms at rest. Vzz is the tensor's principal value of largest size. A coupling is the size of eQVzz/h, for the isotope's tabulated quadrupole moment Q (Stone, IAEA, INDC(NDS)-0833, 2021).", "The gradients are those of the magnetic state, whose order, uneven filling of the orbitals or slight distortion can give a site a gradient or an asymmetry that the structure's symmetry forbids. Where it makes a site's atoms differ, the largest is given. An NQR line leaves out the hyperfine field of that order, which would split it.", "The remaining notes are on the crystal's structure and ground state.", "r²SCAN puts the magnetic metals Cr, Fe and Co too low in energy beside many of their compounds, so one that has been made can seem unstable, most of all where that element is among its competing phases.", "r²SCAN can give a metal moments that are too large, or that the real one lacks, and can choose the wrong order."], "caution": "Some of these results are doubtful; see the notes after them.", "values": {"sites": {"Co": {"Vzz_1e21_V_per_m2": 1.76, "asymmetry": 0.67, "isotope": "59Co", "quadrupole_coupling_size_MHz": 17.9, "highest_NQR_line_MHz": 3.64}, "Ga": {"Vzz_1e21_V_per_m2": -0.08, "asymmetry": 0.0, "Vzz_axis": "along c", "isotope": "69Ga", "quadrupole_coupling_size_MHz": 0.337, "highest_NQR_line_MHz": 0.168}}}, "structure": {"cell": {"a": 5.612, "c": 3.616}, "sites": [["Co", "8h", 0.1959, 0.4032, 0], ["Ga", "2a", 0, 0, 0]], "relaxed_in": "r²SCAN", "starting_structure": "a guess, made by putting other elements into a known structure and scaling its cell"}, "ground_state": {"method": "r²SCAN", "program": "dft", "energy_above_hull_meV_per_atom": 44, "magnetic_order": "ferromagnetic"}, "notes_on_the_results": {"notes": ["At Ga, a coarser mesh of k-points changes the gradient by 13%.", "By Löwdin's projections, Ga's p orbital along the axis of Vzz holds 0.96 electrons, and the two across it 0.99 each on average. These counts move charge from anions to cations, so they compare only between sites with like neighbours, and to about 0.03 electron. In our tests an imbalance of under 0.2 electron followed the gradient poorly.", "At Co, a coarser mesh of k-points may change the gradient by up to a quarter, or by 0.04 × 10²¹ V/m² where it is small."]}, "run_times": {"this_property": ["r²SCAN single point with electric field gradients, 2 runs (5 atoms, spin-polarised): 48 s (3,072 k-points) and 78 s (6,912 k-points) on 16 vCPUs (AMD EPYC).", "r²SCAN single point (5 atoms, 2,048 k-points, spin-polarised): 1.8 min on 4 vCPUs (AMD EPYC).", "Together these used 41 vCPU-minutes."]}}